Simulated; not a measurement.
{"formula": "C9H21Bi", "space_group": "Pc", "property": "relaxed structure and formation energy", "method": {"name": "r²SCAN+rVV10", "program": "dft", "known_error": "On molecular and organic crystals with hydrogen in our tests, none with a Hubbard U, it put 14 formation energies 0.1 eV per atom below their measured enthalpies, and made volumes 5% too small, on average. Its competing phases and elements may have used any of our builds. Put on one zero, their energies agreed within 0.13 meV per atom in nine of ten, but about one magnetic run in fifty ended in another state."}, "notes": ["The values with spin–orbit coupling rest on a further run, with no atom moved. All the others leave it out.", "The hull is built from a list of measured and predicted phases of these elements, in the same method. Most of those were relaxed by a learned potential and then loosely by DFT, which in a few left the potential's cell as it was.", "Without spin–orbit coupling, which lowers free atoms of Tl, Pb, Bi and Po, the cohesive energy is too high.", "The formation energy leaves out zero-point energy, which matters with so much hydrogen.", "The cohesive energy is relative to free atoms, and not to free molecules.", "An organic compound can lie far above the hull and still keep, since its bonds change only over high barriers.", "The groups are judged by their atoms' distances, and leave out bonds to metals.", "A label such as C1 counts that element's sites, in the structure's order.", "Our list of phases has no other structure of this formula, so none was compared.", "Without spin–orbit coupling, the gap in r²SCAN+rVV10 of a compound of Pb, Bi or Po can be far wider than the real one, as it is in PbTe and Bi₂Te₃.", "With spin–orbit coupling a gap in r²SCAN+rVV10 is usually too narrow, so it needn't be nearer the real one than the gap without."], "structure": {"cell": {"a": 7.551, "b": 9.792, "c": 8.753, "beta": 124.12}, "sites": [["C", "2a", 0, 0.0102, 0], ["C", "2a", 0.0067, 0.2135, 0.6417], ["C", "2a", 0.1377, 0.0919, 0.6524], ["C", "2a", 0.1968, 0.4235, 0.4152], ["C", "2a", 0.2449, 0.2799, 0.3831], ["C", "2a", 0.3709, 0.2826, 0.2956], ["C", "2a", 0.5467, 0.3205, 0.8531], ["C", "2a", 0.5899, 0.2674, 0.034], ["C", "2a", 0.7428, 0.3872, 0.8775], ["Bi", "2a", 0.429, 0.1452, 0.6436], ["H", "2a", 0.1062, 0.4258, 0.4778], ["H", "2a", 0.0882, 0.1014, 0.0078], ["H", "2a", 0.1016, 0.2893, 0.7493], ["H", "2a", 0.0953, 0.2235, 0.294], ["H", "2a", 0.1028, 0.4787, 0.2836], ["H", "2a", 0.2119, 0.042, 0.7871], ["H", "2a", 0.2804, 0.3342, 0.1611], ["H", "2a", 0.3439, 0.4818, 0.5043], ["H", "2a", 0.4121, 0.1804, 0.2744], ["H", "2a", 0.4139, 0.393, 0.7909], ["H", "2a", 0.4473, 0.2235, 0.0176], ["H", "2a", 0.5212, 0.3388, 0.3818], ["H", "2a", 0.6468, 0.3494, 0.137], ["H", "2a", 0.7145, 0.4228, 0.7471], ["H", "2a", 0.7135, 0.1883, 0.094], ["H", "2a", 0.7935, 0.4761, 0.9697], ["H", "2a", 0.8785, 0.3167, 0.9394], ["H", "2a", 0.865, 0.0434, 0.0057], ["H", "2a", 0.9296, 0.2643, 0.5077], ["H", "2a", 0.8778, 0.1799, 0.6562], ["H", "2a", 0.9302, 0.0352, 0.3633]], "relaxed_in": "r²SCAN+rVV10", "before_relaxation": {"source": "a measured one from the Crystallography Open Database", "space_group": "Pc", "cell": {"a": 7.702, "b": 10.031, "c": 8.94, "beta": 124.31}, "sites": [["C", "2a", 0, 0.0004, 0], ["C", "2a", 0.0097, 0.216, 0.6472], ["C", "2a", 0.1363, 0.0982, 0.6543], ["C", "2a", 0.1943, 0.4206, 0.4196], ["C", "2a", 0.2441, 0.2801, 0.3898], ["C", "2a", 0.3673, 0.2814, 0.3012], ["C", "2a", 0.5425, 0.3172, 0.8524], ["C", "2a", 0.5924, 0.2637, 0.0354], ["C", "2a", 0.7309, 0.3844, 0.8734], ["Bi", "2a", 0.421, 0.1501, 0.6461], ["H", "2a", 0.0868, 0.4166, 0.4457], ["H", "2a", 0.0891, 0.0712, 0.0022], ["H", "2a", 0.105, 0.2885, 0.7217], ["H", "2a", 0.1066, 0.2352, 0.3028], ["H", "2a", 0.1423, 0.474, 0.3104], ["H", "2a", 0.1902, 0.0503, 0.7708], ["H", "2a", 0.2847, 0.3276, 0.1845], ["H", "2a", 0.3221, 0.4617, 0.5221], ["H", "2a", 0.3941, 0.1896, 0.2821], ["H", "2a", 0.4284, 0.3852, 0.8065], ["H", "2a", 0.4636, 0.2287, 0.0184], ["H", "2a", 0.5013, 0.3278, 0.3807], ["H", "2a", 0.6478, 0.3363, 0.1241], ["H", "2a", 0.6865, 0.4323, 0.7617], ["H", "2a", 0.6972, 0.1924, 0.0793], ["H", "2a", 0.7923, 0.4475, 0.9745], ["H", "2a", 0.8357, 0.3169, 0.8975], ["H", "2a", 0.8945, 0.0395, 0.0154], ["H", "2a", 0.9159, 0.2465, 0.5216], ["H", "2a", 0.9259, 0.1896, 0.6936], ["H", "2a", 0.9295, 0.0466, 0.3838]]}}, "values": {"formation_energy_eV_per_atom": -0.114, "energy_above_hull_meV_per_atom": 105, "cohesive_energy_eV_per_atom": 4.02, "band_gap_eV": 4.04, "gap_is_direct": true, "least_direct_gap_eV": 4.04, "density_g_per_cm3": 2.1, "volume_Å3_per_atom": 8.64, "magnetic_order": "none", "formation_energy_with_spin_orbit_eV_per_atom": -0.109, "band_gap_with_spin_orbit_eV": 3.77, "least_direct_gap_with_spin_orbit_eV": 3.78, "covalent_groups_of_non_metals_per_formula_unit": {"C3H7": 3}, "dimensions_of_bonding": 0, "is_polar": true, "nearest_neighbours_Å": {"C–H": 1.09, "C–Bi": 2.3}, "neighbours": {"C1, C2, C4, C6, C8 and C9": "3 H at 1.09 to 1.10 Å and 1 C at 1.52 Å", "C3, C5 and C7": "1 H at 1.09 to 1.10 Å, 2 C at 1.52 Å (C–C–C 111 to 112°) and 1 Bi at 2.30 Å", "Bi": "3 C at 2.30 Å [BiC₃ trigonal pyramid]", "H1, H2, H3, H4, H5, H6, H7, H8, H9, H10, H11, H12, H13, H14, H15, H16, H17, H18, H19, H20 and H21": "1 C at 1.09 to 1.10 Å"}, "lowest_mixture_of_other_formulas": [{"formula": "CH4", "space_group": "I-43m", "share_of_atoms": 0.847, "formation_energy_eV_per_atom": -0.258, "structure_is_from": "the Materials Project"}, {"formula": "C", "share_of_atoms": 0.121}, {"formula": "Bi", "share_of_atoms": 0.032}], "energy_above_that_mixture_meV_per_atom": 105}, "measured": ["Measured at 141 K: a = 7.702 Å, b = 10.031 Å, c = 8.940 Å and β = 124.31° (Schulz et al., Organometallics, 2013; COD 4081634). The relaxed volume is 6.1% smaller. In the measured cell, the relaxed fractional coordinates put every atom but H within 0.11 Å of its measured place, and every H within 0.35 Å. A measured place of H is often rough, above all where it was found with X-rays, which hardly see H and put it too near the atom that it is bonded to."], "notes_on_the_results": {"notes": ["DFT reaches this structure both by itself and after a learned potential has taken the relaxation's first steps. No distortion of lower symmetry was looked for, except any that an order of spins or orbitals brings, so the crystal may be unstable against one.", "Its volume ends 6% smaller than in the measured structure from which it began. The calculation leaves out thermal and zero-point expansion.", "The strongest bonds, judged by their lengths, form separate C₉BiH₂₁ groups, and the shortest contact between those is H–H at 2.22 Å. Between atoms other than H it is C–C at 3.50 Å.", "The formation energy is relative to graphite, rhombohedral Bi and H₂ molecules.", "No moments survive from a start with parallel spins.", "The band gap is direct, at the zone-boundary point k = (0, 0.5, 0). The valence bands are as high at a point near k = (0.08, 0.5, 0.21), to within 0.01 eV. Here k is in the reciprocal axes of the conventional cell."]}, "run_times": {"relaxation_and_ground_state": ["The learned potential PET-MAD, first guess at the structure, which DFT may not use (62 atoms): 40 s on 4 vCPUs (AMD EPYC).", "r²SCAN+rVV10 single point, 3 runs (62 atoms): from 7 s (12 k-points) to 16 s (20 k-points, spin-polarised) on 16 vCPUs (AMD EPYC), summing to 37 s.", "r²SCAN+rVV10 relaxation, 4 runs (62 atoms): from 17 s (12 k-points, 5 steps) to 24 s (16 k-points, 9 steps) on 16 vCPUs (AMD EPYC), summing to 85 s.", "r²SCAN+rVV10 single point with band energies, 2 runs (62 atoms, 20 k-points): 11 s (bands at 6 k-points) and 29 s (bands at 71 k-points) on 16 vCPUs (AMD EPYC).", "r²SCAN+rVV10+SOC single point with band energies, 2 runs (62 atoms, 12 k-points): 27 s (bands at 13 k-points) and 38 s (with a search for the band edges over many further k-points) on 16 vCPUs (AMD EPYC).", "Together these used 63 vCPU-minutes."]}}